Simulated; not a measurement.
{"formula": "Y(SeH)Se", "space_group": "Pmn2_1", "property": "Bader charges", "method": {"name": "r²SCAN+rVV10, with Bader's analysis of the density", "program": "our DFT code", "known_error": "In our tests on over 100 crystals, our DFT code's and VASP's mean charges of an element differed by 0.01 e in the median, and by about 0.3 e at most, in perchlorates, where our DFT code's match a calculation with all the electrons."}, "notes": ["Sites are numbered by element in the order of the structure's list, and are given only where an element's atoms differ by 0.05 e or more.", "A Bader charge is not an oxidation state: in a salt it's usually smaller, and in an alloy it also counts how the atoms share the space.", "Our own script averages the atoms' charges, and gives any maximum of the density on a bond between two like atoms of a non-metal or metalloid to those atoms.", "The remaining notes are on the crystal's structure and ground state.", "The gap in r²SCAN+rVV10 is typically 20 to 30% too narrow, by our tests."], "structure": {"cell": {"a": 4.153, "b": 8.252, "c": 5.63}, "sites": [["Y", "2a", 0, 0.1354, 0], ["H", "2a", 0, 0.5905, 0.2795], ["Se", "2a", 0, 0.11, 0.5013], ["Se", "2a", 0, 0.6247, 0.5362]], "relaxed_in": "r²SCAN+rVV10", "starting_structure": "a calculated one from the Alexandria database"}, "values": {"mean_charges_e": {"Y": 1.98, "H": -0.05, "Se": -0.97}, "charges_of_unlike_sites_e": {"Se1": -1.32, "Se2": -0.61}, "mean_basin_volumes_Å3": {"Y": 15.3, "H": 7.7, "Se": 36.8}}, "ground_state": {"method": "r²SCAN+rVV10", "program": "our DFT code", "energy_above_hull_meV_per_atom": 37, "magnetic_order": "none"}, "run_times": {"this_property": ["Our DFT code, r²SCAN+rVV10 single point with Bader charges (8 atoms, 210 k-points): 42 s on 4 vCPUs (Intel Xeon)."]}}